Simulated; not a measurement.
{"formula": "LaI3", "space_group": "Cmcm", "property": "Seebeck coefficient against doping and temperature", "of": {"carriers": "electrons"}, "method": {"name": "Boltzmann equation at a constant relaxation time, on HSE06's bands with spin–orbit coupling, as our own script fitted them to its levels and r²SCAN's", "program": "The DFT code and BoltzTraP2 26.3.1", "known_error": "In our only tests with gaps over 1 eV in r²SCAN, on three oxides and TiCoSb, whose gaps reach 2.2 eV, it fell short of all 14 measured coefficients, typically by a third. Our checks add no k-points between the lines that a note describes, so a value can occasionally be off by several times what they show, above all where many bands cross near an edge, as in a supercell."}, "notes": ["Each mass is that of one parabolic band with as many electrons and the same conductivity or Seebeck coefficient.", "The values without an axis are for grains of all orientations side by side.", "While one sign of carrier conducts, the coefficient depends on how the relaxation time changes with energy, and not on its length. The second set of values has scattering in proportion to the density of states, which in doped crystals missed measurements by more, nearly always falling short, and sometimes had the wrong sign.", "The highest power factor is sought among the dopings of 10¹⁷ to 10²¹ per cm³ that give the coefficient the carriers' own sign, and leave the Fermi level within 0.5 eV of the gap.", "Doping only moves the Fermi level in the static crystal's bands, which is crude at 10²¹ per cm³. Phonon drag and polarons are left out, and whether the crystal can be so doped or so heated isn't calculated.", "The remaining notes are on the crystal's structure and ground state.", "The gap of a halide in r²SCAN+rVV10 is typically 25 to 35% too narrow, by our tests.", "With spin–orbit coupling a gap in r²SCAN+rVV10 is usually too narrow, so it needn't be nearer the real one than the gap without."], "values": {"net_doping_per_cm3": [1e+18, 1e+19, 1e+20, 1e+21], "seebeck_coefficient_microvolt_per_K": {"300 K": [-502, -306, -132, -39], "600 K": [-590, -393, -202, -70], "900 K": [-642, -444, -250, -95]}, "seebeck_coefficient_with_scattering_by_density_of_states_microvolt_per_K": {"300 K": [-463, null, -101, -4], "600 K": [-547, -350, -162, -21], "900 K": [-591, -393, -199, -43]}, "seebeck_coefficient_by_axis_microvolt_per_K": {"a": {"300 K": [-505, -309, -132, -47], "600 K": [-595, -398, -208, -84], "900 K": [-655, -457, -264, -114]}, "b": {"300 K": [-516, -321, -145, -44], "600 K": [-599, -401, -206, -71], "900 K": [-644, -446, -250, -89]}, "c": {"300 K": [-487, -291, -119, -17], "600 K": [-575, -377, -188, -37], "900 K": [-620, -422, -227, -55]}}, "conductivity_over_relaxation_time_1e18_per_ohm_m_s": {"300 K": [0.028, 0.28, 2.8, 23], "600 K": [0.028, 0.28, 2.8, 23], "900 K": [0.027, 0.27, 2.6, 22]}, "conductivity_over_relaxation_time_by_axis_1e18_per_ohm_m_s": {"a": {"300 K": [0.034, 0.34, 3.5, 34], "600 K": [0.035, 0.35, 3.5, 35], "900 K": [0.035, 0.35, 3.5, 35]}, "b": {"300 K": [0.021, 0.21, 2.3, 19], "600 K": [0.023, 0.23, 2.4, 20], "900 K": [0.023, 0.23, 2.3, 19]}, "c": {"300 K": [0.028, 0.28, 2.5, 15], "600 K": [0.025, 0.24, 2.3, 15], "900 K": [0.022, 0.22, 2.1, 13]}}, "fermi_level_above_the_conduction_band_bottom_eV": {"300 K": [-0.09, -0.03, 0.06, 0.32], "600 K": [-0.23, -0.11, 0.03, 0.31], "900 K": [-0.39, -0.21, -0.02, 0.29]}, "conductivity_mass_in_electron_masses": {"300 K": [1.0, 1.0, 1.0, 1.2], "600 K": [1.0, 1.0, 1.0, 1.2], "900 K": [1.1, 1.1, 1.1, 1.3]}, "seebeck_mass_in_electron_masses": {"300 K": [1.1, 1.1, 1.1, 1.3], "600 K": [1.1, 1.1, 1.1, 1.2], "900 K": [1.1, 1.1, 1.1, 1.1]}, "highest_power_factor_over_relaxation_time_1e10_W_per_m_K2_s": {"300 K": null, "600 K": 12, "900 K": 21}, "doping_at_that_power_factor_per_cm3": {"300 K": null, "600 K": 2e+20, "900 K": 5e+20}, "seebeck_coefficient_at_that_power_factor_microvolt_per_K": {"300 K": null, "600 K": -146, "900 K": -136}, "gap_of_these_bands_eV": 2.38}, "structure": {"cell": {"a": 4.43, "b": 14.004, "c": 10.072}, "sites": [["La", "4c", 0, 0.243, 0.25], ["I", "4c", 0, 0.5789, 0.25], ["I", "8f", 0, 0.144, 0.5645]], "relaxed_in": "r²SCAN+rVV10", "starting_structure": "a calculated one from the Materials Project"}, "ground_state": {"method": "r²SCAN+rVV10", "program": "dft", "energy_above_hull_meV_per_atom": 0, "magnetic_order": "none"}, "notes_on_the_results": {"notes": ["The bands are r²SCAN's, corrected by a fit to HSE06's own levels at 48 k-points. Near the edges the fit misses a point that is left out of it by about 11 meV, on average.", "The bands have a gap of 2.38 eV, against a gap of 1.96 eV in r²SCAN with spin–orbit coupling. HSE06 places f bands only roughly, so these results would be unreliable if the narrow f bands of La lay near a band edge, which this calculation doesn't tell.", "Within 0.3 eV of their bottom, the conduction bands have minima at the zone-boundary point k = (0, 1, 0) (one valley). Here k is in the reciprocal axes of the conventional cell. Valleys with a barrier of under 15 meV between them count as one. Where two bands cross, the interpolation can make the crossing look like a valley.", "The sums count the calculated bands' states within 1.2 eV of the band edges, with BoltzTraP2's limit on the Fermi function's argument (fd._FD_XMAX) set to 60. For the second set, our script finds the mean squared velocity at each energy in bins of 0.005 meV, on up to eight randomly shifted k-meshes.", "BoltzTraP2 interpolated the bands from 363 k-points that symmetry leaves distinct, and misses further points near the edges by about 1 meV. The crystal's lattice planes lie up to 10.1 Å apart, so each k-point near a band edge was put on a line of 12 across the zone, at right angles to those planes. As a check, the sums were repeated with lines of half as many, and with a Fourier series that is smoother from one line to the next, each time with other random shifts. That changes the given tables of Seebeck coefficients and conductivities by 5% or less, with a coefficient's size taken as at least 86 μV/K and at most 500. Any that it changes by over 5%, or doesn't give, is null, as is an axis's coefficient wherever its conductivity is. So is any mass or power factor that rests on one, or itself changes by over 10%, or whose best doping isn't settled."]}, "run_times": {"this_property": ["r²SCAN single point, 2 runs (8 atoms): 7 s (45 k-points) and 14 s (144 k-points) on 4 vCPUs (AMD EPYC).", "r²SCAN single point with band energies, 2 runs (8 atoms, 45 k-points): 10 s (bands at 16 k-points) and 17 s (bands at 52 k-points) on 4 vCPUs (AMD EPYC).", "r²SCAN+SOC single point with band energies, 5 runs (8 atoms, 45 k-points): from 9 s (bands at 6 k-points) to 33 s (bands at 84 k-points) on 16 vCPUs (AMD EPYC), summing to 89 s.", "Gaussian-process model of a hybrid's correction to the bands, 4 runs: 1 to 2 s each on 4 vCPUs (AMD EPYC), summing to 7 s.", "HSE06+SOC single point with band energies, 3 runs (8 atoms, 12 k-points, light settings): from 91 s to 99 s (both of those: bands at 12 k-points) on 16 vCPUs (AMD EPYC), summing to 4.8 min.", "r²SCAN+SOC single point with band energies, 3 runs (8 atoms, 45 k-points): from 69 s (bands at 81 k-points) to 96 s (bands at 80 k-points) on 16 vCPUs (Intel Xeon), summing to 4.2 min.", "BoltzTraP2, band interpolation and Boltzmann transport, 3 runs (8 atoms, 8 bands): from 9 s (363 irreducible k-points) to 11 s (250 irreducible k-points) on 4 vCPUs (AMD EPYC), summing to 30 s.", "BoltzTraP2, band interpolation and search for valleys (8 atoms, 8 bands, 127 irreducible k-points): 3 s on 4 vCPUs (AMD EPYC).", "Together these used 2.9 vCPU-hours."]}}